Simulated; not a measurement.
{"formula": "CaSi2B2O8", "space_group": "Pnma", "property": "vacancy", "of": {"defect": "O vacancy", "site": ["O", "4c", 0.4859, 0.25, 0.8366], "charge": 0}, "method": {"name": "r²SCAN supercell, relaxed in a fixed cell", "program": "dft", "known_error": "In 25 pure metals the vacancy's energy was 0.3 eV from the measured one on average and up to 1.1 eV off, and O's in twelve oxides 0.8 eV and up to 1.9; no alloy or metallic compound was checked, and of magnetic compounds only two oxides, whose O vacancies were 0.3 and 0.9 eV too high."}, "notes": ["It is in a supercell of 104 atoms that repeats every 11.2 Å.", "In the compound the chemical potential of O is at most its element's, and wherever it is lower, the vacancy costs less by as much.", "Only the neutral defect was calculated, though in a crystal with a gap a charged one may cost less.", "An element's sites are numbered in the order in which the structure lists them.", "The remaining notes are on the crystal's structure and ground state.", "The gap in r²SCAN is typically 20 to 30% too narrow, by our tests."], "values": {"formation_energy_with_its_atom_put_in_its_element_eV": 5.69, "the_same_with_no_atom_moved_eV": 6.62, "element_as": "O₂ molecules", "change_of_net_moment_muB": 0.0}, "structure": {"cell": {"a": 8.038, "b": 7.734, "c": 8.773}, "sites": [["Ca", "4c", 0.1146, 0.25, 0.0769], ["Si", "8d", 0.0531, 0.0556, 0.6925], ["B", "8d", 0.2418, 0.0794, 0.4195], ["O", "4c", 0.3168, 0.25, 0.4288], ["O", "4c", 0.4859, 0.25, 0.8366], ["O", "8d", 0.1009, 0.0786, 0.3142], ["O", "8d", 0.126, 0.0423, 0.865], ["O", "8d", 0.1935, 0.0035, 0.5681]], "relaxed_in": "r²SCAN", "starting_structure": "a measured one from the Crystallography Open Database"}, "ground_state": {"method": "r²SCAN", "program": "dft", "energy_above_hull_meV_per_atom": 0, "magnetic_order": "none"}, "notes_on_the_results": {"notes": ["Of the sites that DFT relaxed, the cheapest is O2.", "Relaxing moves the nearest atoms: 2 Si by 0.23 Å inwards. The only distance that shortens by 0.4 Å or more, to under 3.6 Å, is Si–Si, from 3.01 to 2.47 Å.", "The crystal's gap in r²SCAN is 6.48 eV, and the vacancy leaves 2.0 electrons in it, about 0.3 eV above the valence band.", "A learned potential (PET-OMat) gave DFT its first guesses, and found no other low minimum by pushing the atoms around this vacancy. Also relaxed: O3, 0.21 eV higher (its largest move is Si's 0.34 Å, its shortest new contact is B–Si at 2.22 Å and its highest filled level lies about 1.2 eV above the valence band); O5, 0.48 eV higher (its largest move is Si's 0.32 Å, its shortest new contact is B–Si at 2.35 Å and its highest filled level lies about 1.3 eV above the valence band); O4, 0.56 eV higher (its largest move is Si's 0.31 Å, its shortest new contact is B–Si at 2.32 Å and its highest filled level lies about 1.2 eV above the valence band); O1, 0.79 eV higher."]}, "run_times": {"this_property": ["The learned potential PET-OMat, relaxations of a supercell with a vacancy (103 atoms, 5 defect positions): 2.0 min on 16 vCPUs (Intel Xeon).", "r²SCAN relaxation in a fixed cell, 11 runs (2×2×2 k-mesh): from 22 s (104 atoms, 5 steps) to 68 s (103 atoms, 12 steps) on 16 vCPUs (Intel Xeon), summing to 8.3 min.", "r²SCAN single point, 26 runs (103 atoms): from 21 s to 78 s (both of those: 2×2×2 k-mesh, spin-polarised) on 16 vCPUs, summing to 20 min.", "r²SCAN single point, 2 runs (52 atoms): 28 s (32 k-points) and 31 s (16 k-points) on 4 vCPUs (Intel Xeon).", "Together these used 8.2 vCPU-hours.", "Its runs, timed or not, include those on the perfect crystal, but not any shared ones behind its element's energy."]}}